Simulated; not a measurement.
{"formula": "CaSbF5", "space_group": "P2_1/c", "property": "electric field gradients and quadrupole couplings", "method": {"name": "r²SCAN", "program": "dft", "known_error": "In our tests on 74 crystals, 83 quadrupole couplings of various elements lay typically 10% from the measured ones, and within 25% four times in five, though small ones can be far off."}, "notes": ["The gradients are for atoms at rest. Vzz is the tensor's principal value of largest size. A coupling is the size of eQVzz/h, for the isotope's tabulated quadrupole moment Q (Stone, IAEA, INDC(NDS)-0833, 2021). A site's number counts its element's sites in the structure's order.", "Spin–orbit coupling is left out, which can move the gradients at and beside Sb. In our tests it moved some heavy elements' by next to nothing, and Bi's in Bi₂Se₃ by over half.", "The remaining notes are on the crystal's structure and ground state.", "The gap of a halide in r²SCAN is typically 25 to 35% too narrow, by our tests."], "caution": "The crystal's structure or ground state is in some doubt; see the notes after the results.", "structure": {"cell": {"a": 5.989, "b": 10.875, "c": 8.046, "beta": 129.18}, "sites": [["Ca", "4e", -0.0061, 0.0123, 0.2477], ["Sb", "4e", 0.4365, 0.748, 0.6577], ["F", "4e", 0.1459, 0.5989, 0.0607], ["F", "4e", 0.1655, 0.5922, 0.5933], ["F", "4e", 0.1413, 0.7335, 0.3415], ["F", "4e", 0.3889, 0.1156, 0.918], ["F", "4e", 0.4071, 0.1232, 0.4379]], "relaxed_in": "r²SCAN", "starting_structure": "a calculated one from the Alexandria database"}, "values": {"sites": {"Ca": {"Vzz_1e21_V_per_m2": 2.85, "asymmetry": 0.42, "isotope": "43Ca", "quadrupole_coupling_size_MHz": 2.81, "highest_NQR_line_MHz": 0.59}, "Sb": {"Vzz_1e21_V_per_m2": -29.3, "asymmetry": 0.19, "Vzz_axis": "towards a neighbouring F", "isotope": "121Sb", "quadrupole_coupling_size_MHz": 385, "highest_NQR_line_MHz": 115}, "F1": {"Vzz_1e21_V_per_m2": 6.24, "asymmetry": 0.38}, "F2": {"Vzz_1e21_V_per_m2": 6.4, "asymmetry": 0.31}, "F3": {"Vzz_1e21_V_per_m2": 11.2, "asymmetry": 0.12}, "F4": {"Vzz_1e21_V_per_m2": 8.58, "asymmetry": 0.13}, "F5": {"Vzz_1e21_V_per_m2": 8.46, "asymmetry": 0.21}}}, "ground_state": {"method": "r²SCAN", "program": "dft", "energy_above_hull_meV_per_atom": 14, "magnetic_order": "none"}, "notes_on_the_results": {"notes": ["By Löwdin's projections, Sb's p orbital along the axis of Vzz holds 0.65 electrons, and the two across it 0.42 each on average. These counts move charge from anions to cations, so they compare only between sites with like neighbours, and to about 0.03 electron. In our tests such counts followed large changes of a gradient, but not always those of about 10%.", "The remaining notes are on the crystal's structure and ground state.", "The crystal's relaxation moved far from the starting structure.", "Started from a learned potential's guess instead, DFT relaxes the crystal into another form, with space group Cmcm and 13.82 Å³ per atom, which is 3 meV per atom lower."]}, "run_times": {"this_property": ["r²SCAN single point with electric field gradients (28 atoms, 96 k-points): 13 s on 16 vCPUs (AMD EPYC).", "r²SCAN single point (28 atoms, 96 k-points): 16 s on 16 vCPUs (AMD EPYC).", "Together these used 7.7 vCPU-minutes."]}}